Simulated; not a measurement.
{"formula": "Pd8Au2Te", "space_group": "Immm", "property": "relaxed structure and formation energy", "method": {"name": "r²SCAN", "program": "dft", "known_error": "On alloys and other crystals with few anions or none in our tests, it missed measured formation enthalpies by 0.05 eV per atom and volumes by 1.5% on average. Its competing phases and elements may have used any of our builds. Put on one zero, their energies agreed within 0.13 meV per atom in nine of ten, but about one magnetic run in fifty ended in another state."}, "notes": ["A learned potential took the relaxation's first steps, and DFT finished it. No distortion of lower symmetry was looked for, except any that an order of spins or orbitals brings, so the crystal may be unstable against one.", "The values with spin–orbit coupling rest on a further run, with no atom moved. All the others leave it out.", "The hull is built from a list of measured and predicted phases of these elements, in the same method. Most of those were relaxed by a learned potential and then loosely by DFT, which in a few left the potential's cell as it was.", "In our tests the cohesive energies of 22 transition metals missed by 0.4 eV per atom on average, and a compound carries its elements' errors in proportion.", "The states at the Fermi level are averaged over about 0.1 eV.", "A label such as Pd1 counts that element's sites, in the structure's order.", "The formation energy is relative to fcc Pd (ferromagnetic in r²SCAN, unlike the real metal; the moments lower that metal by about 10 meV per Pd atom), fcc Au and trigonal Te."], "values": {"formation_energy_eV_per_atom": -0.11, "energy_above_hull_meV_per_atom": 44, "cohesive_energy_eV_per_atom": 3.92, "band_gap_eV": 0.0, "states_at_fermi_level_per_eV_per_atom": 0.45, "unenhanced_sommerfeld_coefficient_mJ_per_K2_per_mol_of_atoms": 1.06, "density_g_per_cm3": 12.37, "volume_Å3_per_atom": 16.75, "magnetic_order": "none", "formation_energy_with_spin_orbit_eV_per_atom": -0.109, "band_gap_with_spin_orbit_eV": 0.0, "states_at_fermi_level_with_spin_orbit_per_eV_per_atom": 0.46, "dimensions_of_bonding": 3, "is_polar": false, "nearest_neighbours_Å": {"Pd–Te": 2.55, "Pd–Au": 2.74, "Pd–Pd": 2.74}, "neighbours": {"Pd1": "2 Te at 2.74 Å, 2 Au at 2.80 Å and 8 Pd at 2.84 to 3.14 Å", "Pd2": "8 Pd (2 at 2.74, 4 at 2.77 and 2 at 2.85 Å) and 4 Au (2 at 2.85 and 2 at 3.10 Å)", "Pd3": "1 Te at 2.55 Å, 3 Au (2 at 2.74 and 1 at 2.81 Å) and 7 Pd at 2.74 to 3.14 Å", "Au": "12 Pd at 2.74 to 3.10 Å [anticuboctahedron]", "Te": "8 Pd (4 at 2.55 and 4 at 2.74 Å) [TePd₈ cube]"}, "lowest_mixture_of_other_formulas": [{"formula": "Pd5Te", "space_group": "C2/m", "share_of_atoms": 0.545, "formation_energy_eV_per_atom": -0.208, "structure_is_by_analogy": true}, {"formula": "PdAu", "space_group": "I4_1/amd", "share_of_atoms": 0.273, "formation_energy_eV_per_atom": -0.111, "structure_is_from": "our own calculations"}, {"formula": "Pd3Au", "space_group": "Pm-3m", "share_of_atoms": 0.182, "formation_energy_eV_per_atom": -0.055, "structure_is_from": "the Materials Project"}], "energy_above_that_mixture_meV_per_atom": 44}, "structure": {"cell": {"a": 4.665, "b": 5.707, "c": 13.844}, "sites": [["Pd", "4g", 0, 0.2515, 0], ["Pd", "4i", 0, 0, 0.178], ["Pd", "8l", 0, 0.2458, 0.3483], ["Au", "4j", 0.5, 0, 0.3256], ["Te", "2b", 0, 0.5, 0.5]], "relaxed_in": "r²SCAN", "before_relaxation": {"source": "a calculated one from the Alexandria database", "space_group": "Immm", "cell": {"a": 4.681, "b": 5.82, "c": 13.893}, "sites": [["Pd", "4g", 0, 0.2519, 0], ["Pd", "4i", 0, 0, 0.1779], ["Pd", "8l", 0, 0.2447, 0.3492], ["Au", "4j", 0.5, 0, 0.3248], ["Te", "2b", 0, 0.5, 0.5]]}}, "notes_on_the_results": {"notes": ["Another structure of this formula, one from Alexandria in space group C2/m, lies 38 meV per atom below the crystal. That structure has a formation energy of −0.148 eV per atom and 15.9 Å³ per atom, and is listed with 11 atoms in its primitive cell. On its own mesh of k-points, that structure's gap is zero in r²SCAN.", "No lower state came from starting with parallel spins."]}, "run_times": {"relaxation_and_ground_state": ["The learned potential PET-MAD, first guess at the structure, which DFT may not use (11 atoms): 11 s on 4 vCPUs (AMD EPYC).", "r²SCAN single point, 5 runs (11 atoms): from 8 s (48 k-points, spin-polarised) to 47 s (480 k-points) on 4 vCPUs, summing to 2.3 min.", "r²SCAN relaxation (11 atoms, 200 k-points, 6 steps): 16 s on 16 vCPUs (Intel Xeon).", "r²SCAN single point with band energies (11 atoms, 240 k-points, bands at 220 k-points): 21 s on 16 vCPUs (Intel Xeon).", "r²SCAN single point with density of states (11 atoms, 135 k-points, 1,080-point k-mesh for the density of states): 16 s on 16 vCPUs (Intel Xeon).", "r²SCAN+SOC single point with density of states (11 atoms, 135 k-points, 1,080-point k-mesh for the density of states): 44 s on 16 vCPUs (Intel Xeon).", "Together these used 36 vCPU-minutes."]}}